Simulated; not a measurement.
{"formula": "K3TlPu2Se6", "space_group": "C2/m", "property": "relaxed structure and formation energy", "method": {"name": "r²SCAN+rVV10", "program": "dft", "known_error": "On compounds of Pa to Cm in our tests, with or without rVV10, it missed over 50 measured formation enthalpies by 0.07 to 0.08 eV per atom and 147 volumes by 2.2% on average."}, "notes": ["A learned potential took the relaxation's first steps, and DFT finished it. No distortion of lower symmetry was looked for, except any that an order of spins or orbitals brings, so the crystal may be unstable against one.", "The values with spin–orbit coupling rest on a further run, with no atom moved and the spins started along c. All the others leave it out. With Pa to Cm we haven't tested the coupling's effect on the formation energy against measurement, and it can differ much between functionals and between programs.", "The hull is built from a list of measured and predicted phases of these elements, in the same method. Most of those were relaxed by a learned potential and then loosely by DFT, which in a few left the potential's cell as it was.", "In our tests the cohesive energies of Th to Cm missed by up to 1 eV per atom.", "Without spin–orbit coupling, which lowers free atoms of Tl, Pb, Bi and Po, the cohesive energy is too high.", "The density takes Pu's mass number as 244.", "A label such as K1 counts that element's sites, in the structure's order.", "The formation energy is relative to bcc K, hcp Tl, distorted δ-Pu (not its usual form, antiferromagnetic in r²SCAN+rVV10, unlike the real metal) and trigonal Se.", "Our list of phases has no other structure of this formula, so none was compared.", "A partly filled 5f shell has several states in r²SCAN, and a calculation can end in one that is up to 0.1 eV per atom above the lowest, with another gap and another ranking of the magnetic orders.", "The moments on plutonium are the spins alone, without the orbital moment, which opposes the spin and is usually as large or larger. The real moments on plutonium, and their order, may be quite different, or they may vanish. With five 5f electrons plutonium's real moment is about 1 μB at most, and with six it is zero, so a larger spin here doesn't mean a larger real moment.", "Plutonium has no stable isotope, so this crystal is radioactive.", "r²SCAN+rVV10 can choose the wrong magnetic order, or give one to a crystal that really has none."], "caution": "Some of these results are doubtful; see the notes after them.", "values": {"formation_energy_eV_per_atom": -1.467, "energy_above_hull_meV_per_atom": 28, "cohesive_energy_eV_per_atom": 3.86, "band_gap_eV": 0.16, "gap_is_direct": false, "least_direct_gap_eV": 0.19, "density_g_per_cm3": 5.85, "volume_Å3_per_atom": 30.35, "magnetic_order": "ferromagnetic", "kind_of_order_is_decided_in_this_method": false, "net_moment_μB_per_formula_unit": 8.0, "formation_energy_with_spin_orbit_eV_per_atom": -1.467, "band_gap_with_spin_orbit_eV": 0.19, "dimensions_of_bonding": 3, "is_polar": false, "nearest_neighbours_Å": {"Pu–Se": 2.84, "K–Se": 3.14, "Tl–Se": 3.16}, "neighbours": {"K1": "6 Se (2 at 3.14 and 4 at 3.40 Å) [KSe₆ octahedron, angles 78 to 102°]", "K2": "6 Se (2 at 3.21, 2 at 3.31 and 2 at 3.44 Å) [KSe₆ octahedron, angles 77 to 106°]", "Tl": "6 Se (2 at 3.16 and 4 at 3.20 Å) [TlSe₆ octahedron, angles 82 to 98°]", "Pu": "6 Se (2 at 2.84 and 4 at 2.85 Å) [PuSe₆ octahedron, angles 79 to 95°]", "Se1": "2 Pu at 2.85 Å (101° apart), 3 K (1 at 3.14 and 2 at 3.31 Å) and 1 Tl at 3.16 Å", "Se2": "2 Pu at 2.84 and 2.85 Å (99° apart), 1 Tl at 3.20 Å and 3 K (1 at 3.21, 1 at 3.40 and 1 at 3.44 Å)"}, "shortest_distances_of_other_pairs_Å": {"K–K": 3.97}, "lowest_mixture_of_other_formulas": [{"formula": "KPuSe2", "space_group": "R-3m", "share_of_atoms": 0.667, "formation_energy_eV_per_atom": -1.837, "structure_is_from": "Alexandria"}, {"formula": "KTlSe2", "space_group": "I4/mcm", "share_of_atoms": 0.333, "formation_energy_eV_per_atom": -0.808, "structure_is_from": "the Materials Project"}], "energy_above_that_mixture_meV_per_atom": 28}, "structure": {"cell": {"a": 7.517, "b": 13.072, "c": 7.836, "beta": 108.92}, "sites": [["K", "2a", 0, 0, 0], ["K", "4g", 0, 0.348, 0], ["Tl", "2d", 0, 0.5, 0.5], ["Pu", "4h", 0, 0.1687, 0.5], ["Se", "4i", 0.2007, 0, 0.7051], ["Se", "8j", 0.243, 0.1848, 0.2874]], "relaxed_in": "r²SCAN+rVV10", "before_relaxation": {"source": "a calculated one from the Alexandria database", "space_group": "C2/m", "cell": {"a": 7.587, "b": 13.124, "c": 7.973, "beta": 108.72}, "sites": [["K", "2a", 0, 0, 0], ["K", "4g", 0, 0.3453, 0], ["Tl", "2d", 0, 0.5, 0.5], ["Pu", "4h", 0, 0.1676, 0.5], ["Se", "4i", 0.1996, 0, 0.7043], ["Se", "8j", 0.2442, 0.1854, 0.2932]]}}, "notes_on_the_results": {"notes": ["Another state ties with parallel spins, which are shown by convention.", "Through its 6 Se, Tl shares edges with 6 Pu. Through its 6 Se, Pu shares edges with 3 Tl and 3 Pu. That count leaves out K.", "The magnetic order is undecided, since the lowest states are too close to rank with confidence.", "The band gap is indirect, from a point near k = (0, 0.5, 0.5) to Γ. Both edges of the gap belong to the majority spin. The least direct gap within one spin lies at a point near k = (0, 0.45, 0.5). r²SCAN puts the filled 5f levels of plutonium too high and the empty ones too low, so the real gap may be much wider than r²SCAN's. Here k is in the reciprocal axes of the conventional cell.", "Spin–orbit coupling changes the gap by at most a third, and on average narrows the direct gaps by under a third of the least one, so the bands are taken not to be inverted by it.", "A run with spin–orbit coupling can settle in several states, so it was started both afresh and from the saved density of a run without the coupling. The start from the density gives the values with the coupling, since it ended 8 meV per Pu atom below the fresh start, which had a gap of 0.13 eV. These starts can't rule out a still lower state. Each run that read the density was on the DFT code, and its time includes a repeat of the run that saved it."]}, "run_times": {"relaxation_and_ground_state": ["The learned potential PET-OMat, first guess at the structure, which DFT may not use (12 atoms): 13 s on 4 vCPUs (AMD EPYC).", "r²SCAN+rVV10 single point (12 atoms, 3×3×3 k-mesh, spin-polarised): 7.2 min on 4 vCPUs (Intel Xeon).", "r²SCAN+rVV10 single point, 12 runs (spin-polarised): from 44 s (24 atoms, 30 k-points, light settings) to 5.8 min (12 atoms, 160 k-points) on 16 vCPUs (Intel Xeon), summing to 28 min.", "r²SCAN+rVV10 single point (48 atoms, 16 k-points, spin-polarised, light settings): 45 min on 32 vCPUs (Intel Xeon).", "r²SCAN+rVV10 relaxation, 4 runs (spin-polarised): from 3.0 min (12 atoms, 108 k-points, 2 steps) to 6.7 min (24 atoms, 60 k-points, 2 steps) on 16 vCPUs (Intel Xeon), summing to 19 min.", "r²SCAN+rVV10 single point, with its SCF unconverged (48 atoms, 16 k-points, spin-polarised, light settings): 22 min on 16 vCPUs (Intel Xeon).", "r²SCAN+rVV10 single point with band energies, 3 runs (12 atoms, spin-polarised): from 3.3 min (36 k-points, bands at 19 k-points) to 6.5 min (120 k-points, bands at 20 k-points) on 16 vCPUs (Intel Xeon), summing to 16 min.", "r²SCAN+rVV10+SOC single point with band energies, 2 runs (12 atoms, 36 k-points): 4.9 min (bands at 19 k-points) and 9.2 min (with a search for the band edges over many further k-points) on 16 vCPUs.", "r²SCAN+rVV10+SOC single point with band energies, 2 runs (12 atoms, 36 k-points): 18 min (bands at 19 k-points) and 59 min (with a search for the band edges over many further k-points) on 4 vCPUs (Intel Xeon).", "Together these used 56 vCPU-hours."]}}